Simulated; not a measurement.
{"formula": "MoFeNiPt", "space_group": "I-4m2", "property": "orbital make-up of the electronic states", "method": {"name": "r²SCAN, with Löwdin's projections of the states", "program": "our DFT code", "known_error": "In our tests on 61 crystals, our DFT code and VASP agreed within 0.05 eV on a centre and 1 point on a share nine times in ten, but another choice of orbitals often changes a share by 10 to 60% of itself, and typically moves a centre by 0.1 eV, or by 0.3 for an early metal's d and 0.7 for a metal's p."}, "notes": ["Our DFT code projects the states on free atoms' orbitals, made orthogonal by Löwdin's method, and our own script averages over energy, so counts and shares are approximate.", "A shell's centre is the mean energy of the middle 80% of its filled states, over all its element's atoms, and its marks are the means around their 10% and 90% points. Its count includes its share of the bonds, so a formally empty shell has one too.", "Energies are from the Fermi level, and states are counted down to −12 eV, or −17 for Mo 4d. A shell may have gaps between its marks, so its centre is a mean and needn't be a level. Weight in a distant band can pull a mark far out, and the centre too.", "Densities of states are of both spins, and are converged to about 5%, except beside narrow peaks and in dips. Those at the Fermi level are averaged over about 0.1 eV, so beside a steep edge they take in its tail.", "The rest of the states lies in shells that aren't named, such as most elements' outer s, or in no orbital, as between the atoms. Most metals' empty p shells aren't projected on, so their neighbours' counts and shares take in part of that weight.", "These states are calculated without spin–orbit coupling, which would split Pt 5d.", "The remaining notes are on the crystal's structure and ground state.", "r²SCAN puts the magnetic metals Cr, Fe and Co too low in energy beside many of their compounds, so one that has been made can seem unstable, most of all where that element is among its competing phases.", "r²SCAN can give a metal moments that are too large, or that the real one lacks, and can choose the wrong order."], "structure": {"cell": {"a": 3.675, "c": 7.841}, "sites": [["Mo", "2a", 0, 0, 0], ["Fe", "2b", 0, 0, 0.5], ["Ni", "2c", 0, 0.5, 0.25], ["Pt", "2d", 0, 0.5, 0.75]], "relaxed_in": "r²SCAN", "starting_structure": "a calculated one from the Alexandria database"}, "values": {"filled_shells": {"Mo 4d": {"electrons_per_atom": 5.4, "centre_eV": -3.16, "lower_mark_eV": -6.1, "upper_mark_eV": -0.5}, "Fe 3d": {"electrons_per_atom": 6.6, "centre_eV": -3.21, "lower_mark_eV": -5.5, "upper_mark_eV": -1.0}, "Ni 3d": {"electrons_per_atom": 8.8, "centre_eV": -2.34, "lower_mark_eV": -4.4, "upper_mark_eV": -1.2}, "Pt 5d": {"electrons_per_atom": 8.8, "centre_eV": -4.64, "lower_mark_eV": -6.2, "upper_mark_eV": -1.9}}, "states_at_the_fermi_level_per_eV_per_atom": 0.72, "mean_states_per_eV_per_atom_in_ranges_from_the_fermi_level": {"−1.5 to 0 eV": 0.77, "−0.3 to 0 eV": 0.66, "0 to 0.3 eV": 0.95, "0 to 1.5 eV": 1.03}, "shares_at_the_fermi_level_percent": {"Mo 4d": 41, "Ni 3d": 22, "Fe 3d": 19, "Pt 5d": 11, "the rest": 8}, "states_at_the_fermi_level_per_eV_per_atom_of_its_element": {"Mo 4d": 1.17, "Fe 3d": 0.55, "Ni 3d": 0.62, "Pt 5d": 0.3}}, "ground_state": {"method": "r²SCAN", "program": "our DFT code", "energy_above_hull_meV_per_atom": 110, "magnetic_order": "ferromagnetic"}, "notes_on_the_results": {"notes": ["Within 1.5 eV of the Fermi level the density of states, per eV and atom and averaged over about 0.1 eV, is highest (1.44) at the lower end of that range. Within 1.5 eV of the Fermi level it is lowest (0.54) at −0.50 eV."]}, "run_times": {"this_property": ["Our DFT code, r²SCAN single point with density of states (4 atoms, 11×11×11 k-mesh, 20×20×20 k-mesh for the density of states, spin-polarised): 28 s on 16 vCPUs (AMD EPYC)."]}}